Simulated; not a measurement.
{"formula": "WMo", "space_group": "P4/nmm", "property": "optical response and colour of a metal", "method": {"name": "r²SCAN", "program": "dft", "known_error": "In our tests on 21 metals, its reflectance near 633 nm missed the measured one by 4 percentage points in the median, but by 19 to 28 in copper, TiN and AuAl₂, and in an earlier test by 38 in VN."}, "notes": ["The spectrum is that of independent particles, without local fields or spin–orbit coupling. The free electrons' damping isn't calculated, but taken as 0.1 eV. The transitions between bands are smeared by 0.1 eV, and their lifetimes, which would smooth peaks and dips, are left out.", "A reflectance is a flat surface's at normal incidence, and the colour is that of its mirror reflection in daylight. They and ε are means over polarisations. The film is free-standing and has that mean ε, and the sunlight is AM1.5G. The sphere is far smaller than the wavelength, and a value for a range is a mean over photon energy.", "The lowest plasmon is taken as the first energy at which ε₁ rises through zero with an ε₂ under 2, or under 5 if that zero is sharp. The strongest peak of energy loss can lie far higher. Over 8 eV ε₁ often grazes zero, so the plasmon can be many eV wide, and another zero could have counted. Its energy hasn't been tested against measurement."], "structure": {"origin_choice": 2, "cell": {"a": 4.469, "c": 6.321}, "sites": [["W", "2a", 0.75, 0.25, 0], ["W", "2c", 0.25, 0.25, 0.2512], ["Mo", "2b", 0.75, 0.25, 0.5], ["Mo", "2c", 0.25, 0.25, 0.7499]], "relaxed_in": "r²SCAN", "starting_structure": "a calculated one from the Alexandria database"}, "values": {"unscreened_plasma_energy_of_free_electrons_eV": 7.31, "polarisation_of_plasmon_and_onset": "none, as they are those of the mean ε", "lowest_plasmon_eV": 10.83, "interband_onset_eV": null, "reflectance_percent": {"450 nm": 55, "550 nm": 56, "633 nm": 59, "650 nm": 59}, "permittivity_at_633_nm": {"ε1": 2.9, "ε2": 31}, "interband_ε2": {"0.5 eV": 29, "0.75 eV": 25, "1 eV": 22, "1.25 eV": 18, "1.5 eV": 20, "2 eV": 29, "3 eV": 24, "5 eV": 26}, "colour_CIELAB": {"L*": 80, "a*": 1, "b*": 1, "C*": 2}, "sunlight_absorbed_by_an_opaque_piece_percent": 36, "daylight_through_a_10_nm_film_percent": 16, "width_of_hyperbolic_range_eV": 0.0, "absorption_of_a_small_sphere_in_water_um2_per_um3": {"400 to 700 nm": 9.5, "700 to 1350 nm": 5.0}, "mean_interband_ε2_from_800_to_2500_nm": 22}, "ground_state": {"method": "r²SCAN", "program": "dft", "energy_above_hull_meV_per_atom": 7, "magnetic_order": "none"}, "notes_on_the_results": {"notes": ["The mean ε₁ first rises through zero at 1.49 eV, but with an ε₂ of 22 that is too damped to count as a plasmon. The lowest zero that is sharp, or has little loss, is the plasmon at 10.83 eV.", "Up to 8 eV, the mean ε₂ of the transitions between bands has local peaks of 30 at 1.9 eV and 27 at 5.1 eV. It is already over 1 at 0.3 eV, the lowest energy that is looked at, so no onset is given. A clear window, in which it stays under 1 just above the plasmon, is looked for only where the plasmon lies under 5 eV.", "Between 0.5 and 5 eV, a small sphere of it in water absorbs with its most prominent peak at 1.44 eV, where its cross-section for each volume is 7.3 μm² per μm³ and ε is −2.5 + 21i for the polarisation that absorbs most. By 5 eV that cross-section has risen further, to 20. The sphere's plasmon needs ε₁ near −3.5 and a small ε₂.", "The remaining notes are on the crystal's structure and ground state.", "The crystal lies 7 meV per atom above another structure of this formula, one from OQMD in space group Pm-3m."]}, "run_times": {"this_property": ["r²SCAN single point with independent-particle optics (8 atoms, 490 k-points, 79 empty bands): 20 min on 4 vCPUs (AMD EPYC)."]}}